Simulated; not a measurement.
{"material": "P6₃/mmc Ti(0001) on Fm-3m Al(111)", "family": "joints between two conductors", "design": {"substrate": "Al", "film": "Ti", "fit": 1}, "method": "One abrupt interface between two stoichiometric slabs in vacuum, at 0 K, with the film strained to the substrate. Each crystal was relaxed beforehand in r²SCAN+rVV10 in VASP. The learned potential PET-MAD ranked its faces and endings, and with D3 chose the arrangement, and but for a ferromagnet set the film's thinning and inner displacements and each slab's far face, which DFT holds as they are. r²SCAN+rVV10 in our DFT code (PAW, 480 eV, dipole correction) relaxed up to 6 Å on each side of the interface, and the same atoms of each slab alone, for up to three pairs of endings. The values are those of the pair with the highest work of separation less what its two cuts cost in the potential.", "check_against_measurements": {"summary": "The works were compared with published values for 30 pairs. The 6 pairs of solid elements, whose values rest on estimated surface energies, were 0.27 J/m² off (root mean square), but the 24 of a metal on a carbide, nitride or boride, mostly measured as liquid drops and then raised by 28% (the median by which the solid metals' calculated surface energies exceed their liquids' measured surface tensions), were 1.3 J/m² too high on average, and their differences hardly beat predicting none (1.15 against 1.26 J/m²). The work functions of 41 faces, nearly all of elements, were 0.31 eV off, and 0.11 eV too low on average. Works between other compounds, and the distance, are unchecked. About a fifth of the library was added after this comparison: most of its magnets, ordered alloys and semimetals, every crystal of over 24 atoms, and those with Pr, Nd or a noble gas.", "properties": {"work of separation": {"bar": "missed, with an error in a change of 1.18 J/m², against a bar of 0.45 and 1.44 for predicting no change", "least_change_taken_as_resolved": "1.45 J/m²"}, "contact potential": {"bar": "missed, with an error in a change of 0.41 eV, against a bar of 0.30 and 0.82 for predicting no change", "least_change_taken_as_resolved": "0.45 eV"}}}, "warnings": ["Nothing tests whether the two crystals would react, or whether this interface could be grown. Other faces, endings or oxygen contents can give very different values."], "substrate": {"formula": "Al", "space_group": "Fm-3m", "lattice_lengths_A": [3.978, 3.978, 3.978], "face": "(111)", "cells_in_the_ending": 1, "outer_planes_before_relaxing": "Al, Al at 2.3 Å", "bare_work_function_eV": 4.13}, "film": {"formula": "Ti", "space_group": "P6_3/mmc", "lattice_lengths_A": [2.93, 2.93, 4.638], "face": "(0001)", "cells_in_the_ending": 1, "outer_planes_before_relaxing": "Ti, Ti at 2.3 Å", "bare_work_function_eV": 4.69}, "fit": "12 cells of Ti(0001) on 13 of Al(111), with [1-100] along [3-41], in 89.1 Å² and 138 atoms; the film is strained by −0.1% and −0.1% in the plane and +0.1% along its normal", "values": {"work_of_separation_J_per_m2": 3.63, "shortest_distance_across_A": 2.59, "contact_potential_eV": 0.56}, "standard_errors": {}, "definitions": {"work_of_separation_J_per_m2": "The energy to part the interface into two relaxed slabs, with the film still strained.", "shortest_distance_across_A": "The shortest distance between an atom of the substrate and one of the film.", "contact_potential_eV": "The film's work function less the substrate's, on the bare faces that join."}, "search": ["the learned potential PET-MAD, with D3's dispersion, relaxed 32 placings, and has a work of separation of 3.95 J/m² for this one", "Ti ends, before relaxing and in one cell of its face, in Ti, Ti at 2.3 Å"], "other_endings": [], "bonding": "shortest distance across 2.59 Å (Ti–Al, the film's atom first); contacts within 1.17 times their covalent radii and 0.7 Å of both atoms' shortest: Ti–Al 41.5 per nm² at 2.59–3.27 Å", "structure": {"cell_A": [[-2.813, 9.743, 0.0], [-7.032, -7.308, 0.0], [0.0, 0.0, 36.0]], "symbols": "Al Al Al Al Al Al Al Al Al Al Al Al Al Al Al Al Al Al Al Al Al Al Al Al Al Al Al Al Al Al Al Al Al Al Al Al Al Al Al Al Al Al Al Al Al Al Al Al Al Al Al Al Al Al Al Al Al Al Al Al Al Al Al Al Al Al Al Al Al Al Al Al Al Al Al Al Al Al Ti Ti Ti Ti Ti Ti Ti Ti Ti Ti Ti Ti Ti Ti Ti Ti Ti Ti Ti Ti Ti Ti Ti Ti Ti Ti Ti Ti Ti Ti Ti Ti Ti Ti Ti Ti Ti Ti Ti Ti Ti Ti Ti Ti Ti Ti Ti Ti Ti Ti Ti Ti Ti Ti Ti Ti Ti Ti Ti Ti", "substrate_atoms": 78, "positions_from_the_learned_potential_A": [[-4.22, -4.07, 6.56], [-5.62, -3.25, 8.88], [-5.63, -4.87, 11.18], [-4.22, -4.06, 13.47], [-5.62, -3.18, 15.77], [-5.93, -4.54, 18.03], [-5.63, -1.63, 6.56], [-7.03, -0.82, 8.88], [-7.03, -2.44, 11.18], [-5.63, -1.62, 13.47], [-7.03, -0.81, 15.74], [-7.65, -2.25, 18.04], [-7.03, 0.8, 6.56], [-8.44, 1.62, 8.88], [-8.44, -0.0, 11.18], [-7.03, 0.81, 13.47], [-8.45, 1.68, 15.75], [-7.98, 0.44, 18.03], [-2.81, -1.63, 6.56], [-4.22, -0.82, 8.88], [-4.22, -2.44, 11.18], [-2.81, -1.62, 13.47], [-4.17, -0.83, 15.74], [-4.0, -2.71, 18.19], [-4.22, 0.8, 6.56], [-5.62, 1.62, 8.88], [-5.63, -0.0, 11.18], [-4.22, 0.81, 13.47], [-5.68, 1.6, 15.77], [-5.48, -0.63, 18.04], [-5.63, 3.24, 6.56], [-7.03, 4.06, 8.88], [-7.03, 2.44, 11.18], [-5.63, 3.25, 13.47], [-7.06, 4.09, 15.75], [-6.9, 2.76, 18.19], [-1.41, 0.8, 6.56], [-2.81, 1.62, 8.88], [-2.81, -0.0, 11.18], [-1.41, 0.81, 13.47], [-2.83, 1.59, 15.76], [-2.7, -0.21, 18.08], [-2.81, 3.24, 6.56], [-4.22, 4.06, 8.88], [-4.22, 2.44, 11.18], [-2.81, 3.25, 13.47], [-4.23, 4.03, 15.75], [-4.36, 2.01, 18.03], [-4.22, 5.67, 6.56], [-5.62, 6.49, 8.88], [-5.63, 4.87, 11.18], [-4.22, 5.68, 13.47], [-5.59, 6.51, 15.75], [-5.63, 4.87, 17.93], [-8.44, 3.24, 6.56], [-7.03, -5.69, 8.88], [-2.81, 9.74, 11.18], [-8.44, 3.25, 13.47], [-7.06, -5.65, 15.76], [-6.91, -7.1, 18.08], [-7.03, -4.07, 6.56], [-1.4, 4.06, 8.88], [-1.41, 2.44, 11.18], [-7.03, -4.06, 13.47], [-1.46, 4.03, 15.74], [-1.65, 2.44, 18.08], [-8.44, -1.63, 6.56], [-2.81, 6.49, 8.88], [-2.81, 4.87, 11.18], [-8.44, -1.62, 13.47], [-2.76, 6.47, 15.77], [-3.16, 4.82, 18.19], [-2.81, 8.11, 6.56], [-1.4, -0.82, 8.88], [-4.22, 7.31, 11.18], [-2.81, 8.12, 13.47], [-1.37, -0.8, 15.76], [-3.79, 7.4, 18.03], [-3.74, -1.62, 29.44], [-4.92, -2.85, 27.27], [-3.75, -1.63, 24.91], [-4.87, -2.88, 22.57], [-3.82, -1.34, 20.38], [-7.26, -5.28, 29.44], [-1.4, 0.81, 27.27], [-7.26, -5.28, 24.91], [-1.41, 0.81, 22.58], [-7.17, -5.35, 20.3], [-0.93, -0.81, 29.44], [-2.1, -2.03, 27.27], [-0.93, -0.82, 24.91], [-2.13, -2.02, 22.62], [-1.05, -0.87, 20.3], [-4.45, 6.09, 29.44], [-5.62, 4.87, 27.27], [-4.45, 6.09, 24.91], [-5.63, 4.87, 22.62], [-4.7, 6.15, 20.23], [-4.45, -4.47, 29.44], [-5.62, -5.69, 27.27], [-4.45, -4.47, 24.91], [-5.63, -5.71, 22.62], [-7.21, 5.03, 20.24], [-7.96, 2.44, 29.44], [-9.14, 1.21, 27.27], [-7.97, 2.43, 24.91], [-9.16, 1.14, 22.61], [-8.19, 2.23, 20.39], [-8.67, -0.41, 29.44], [-2.81, 5.68, 27.27], [-8.67, -0.41, 24.91], [-2.88, 5.65, 22.57], [-8.9, -0.63, 20.21], [-5.15, 3.25, 29.44], [-6.32, 2.03, 27.27], [-5.15, 3.24, 24.91], [-6.33, 2.1, 22.57], [-4.98, 3.41, 20.24], [-5.85, 0.41, 29.44], [-7.03, -0.82, 27.27], [-5.86, 0.4, 24.91], [-7.04, -0.81, 22.43], [-5.94, 0.71, 20.21], [-6.56, -2.44, 29.44], [-7.73, -3.66, 27.27], [-6.56, -2.44, 24.91], [-7.66, -3.63, 22.61], [-6.26, -2.53, 20.22], [-2.34, 4.06, 29.44], [-3.51, 2.84, 27.27], [-2.34, 4.06, 24.91], [-3.5, 2.85, 22.62], [-2.07, 3.97, 20.38], [-3.04, 1.22, 29.44], [-4.21, -0.0, 27.27], [-3.04, 1.21, 24.91], [-4.28, 0.05, 22.61], [-3.04, 1.33, 20.3]], "relaxed_positions_A": [[-4.22, -4.07, 6.56], [-5.62, -3.25, 8.88], [-5.63, -4.87, 11.18], [-4.22, -4.06, 13.47], [-5.66, -3.22, 15.79], [-5.79, -4.75, 18.09], [-5.63, -1.63, 6.56], [-7.03, -0.82, 8.88], [-7.03, -2.44, 11.18], [-5.63, -1.62, 13.47], [-7.04, -0.8, 15.75], [-7.48, -2.32, 18.04], [-7.03, 0.8, 6.56], [-8.44, 1.62, 8.88], [-8.44, 0.0, 11.18], [-7.03, 0.81, 13.47], [-8.43, 1.69, 15.75], [-8.17, 0.35, 18.03], [-2.81, -1.63, 6.56], [-4.22, -0.82, 8.88], [-4.22, -2.44, 11.18], [-2.81, -1.62, 13.47], [-4.18, -0.84, 15.75], [-4.21, -2.67, 18.11], [-4.22, 0.8, 6.56], [-5.62, 1.62, 8.88], [-5.63, 0.0, 11.18], [-4.22, 0.81, 13.47], [-5.62, 1.6, 15.78], [-5.5, -0.4, 18.01], [-5.63, 3.24, 6.56], [-7.03, 4.06, 8.88], [-7.03, 2.44, 11.18], [-5.63, 3.25, 13.47], [-7.04, 4.08, 15.77], [-6.84, 2.6, 18.11], [-1.41, 0.8, 6.56], [-2.81, 1.62, 8.88], [-2.81, 0.0, 11.18], [-1.41, 0.81, 13.47], [-2.83, 1.6, 15.78], [-2.76, -0.13, 18.1], [-2.81, 3.24, 6.56], [-4.22, 4.06, 8.88], [-4.22, 2.44, 11.18], [-2.81, 3.25, 13.47], [-4.24, 4.06, 15.78], [-4.24, 2.28, 18.09], [-4.22, 5.67, 6.56], [-5.62, 6.49, 8.88], [-5.63, 4.87, 11.18], [-4.22, 5.68, 13.47], [-5.62, 6.5, 15.78], [-5.64, 4.89, 18.09], [-8.44, 3.24, 6.56], [-7.03, -5.69, 8.88], [-2.81, 9.74, 11.18], [-8.44, 3.25, 13.47], [-7.05, -5.66, 15.78], [-6.96, -7.15, 18.1], [-7.03, -4.07, 6.56], [-1.4, 4.06, 8.88], [-1.41, 2.44, 11.18], [-7.03, -4.06, 13.47], [-1.46, 4.05, 15.75], [-1.58, 2.46, 18.09], [-8.44, -1.63, 6.56], [-2.81, 6.49, 8.88], [-2.81, 4.87, 11.18], [-8.44, -1.62, 13.47], [-2.8, 6.53, 15.79], [-3.06, 5.0, 18.12], [-2.81, 8.11, 6.56], [-1.4, -0.82, 8.88], [-4.22, 7.31, 11.18], [-2.81, 8.12, 13.47], [-1.38, -0.8, 15.79], [-4.09, 7.41, 18.1], [-3.75, -1.61, 29.5], [-4.92, -2.83, 27.33], [-3.75, -1.61, 24.97], [-4.88, -2.83, 22.68], [-3.75, -1.46, 20.42], [-7.26, -5.26, 29.5], [-1.4, 0.82, 27.33], [-7.27, -5.27, 24.97], [-1.41, 0.82, 22.64], [-7.22, -5.32, 20.4], [-0.93, -0.8, 29.5], [-2.11, -2.02, 27.33], [-0.94, -0.8, 24.97], [-2.11, -2.02, 22.66], [-1.02, -0.82, 20.4], [-4.45, 6.1, 29.5], [-5.62, 4.88, 27.33], [-4.45, 6.1, 24.97], [-5.62, 4.88, 22.74], [-4.52, 6.05, 20.41], [-4.45, -4.45, 29.5], [-5.62, -5.67, 27.33], [-4.45, -4.45, 24.97], [-5.62, -5.68, 22.66], [-7.21, 5.27, 20.41], [-7.97, 2.45, 29.5], [-9.14, 1.23, 27.33], [-7.97, 2.45, 24.97], [-9.16, 1.19, 22.65], [-8.11, 2.35, 20.42], [-8.67, -0.39, 29.5], [-2.81, 5.69, 27.33], [-8.67, -0.4, 24.97], [-2.83, 5.66, 22.68], [-8.82, -0.57, 20.37], [-5.15, 3.26, 29.5], [-6.33, 2.04, 27.33], [-5.16, 3.26, 24.97], [-6.34, 2.08, 22.68], [-5.19, 3.34, 20.41], [-5.86, 0.42, 29.5], [-7.03, -0.8, 27.33], [-5.86, 0.42, 24.97], [-7.02, -0.79, 22.55], [-5.93, 0.64, 20.36], [-6.56, -2.42, 29.5], [-7.73, -3.64, 27.33], [-6.56, -2.42, 24.97], [-7.69, -3.63, 22.65], [-6.34, -2.45, 20.38], [-2.34, 4.07, 29.5], [-3.51, 2.85, 27.33], [-2.34, 4.07, 24.97], [-3.51, 2.86, 22.66], [-2.21, 4.0, 20.41], [-3.04, 1.23, 29.5], [-4.22, 0.01, 27.33], [-3.05, 1.23, 24.97], [-4.25, 0.04, 22.65], [-3.03, 1.3, 20.4]], "largest_force_eV_per_A": 0.022}, "run_times": ["structure search with the learned potential PET-MAD and D3 (138 atoms): 185 s on 16 vCPUs (AMD EPYC).", "r²SCAN+rVV10 relaxation of a slab in our DFT code, 3 runs (60 to 138 atoms): 25 to 263 s each on 16 vCPUs (AMD EPYC, Intel Xeon).", "r²SCAN+rVV10 single point of a slab in our DFT code, 3 runs (60 to 138 atoms): 19 to 289 s each on 16 vCPUs (AMD EPYC)."]}